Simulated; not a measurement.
{"formula": "AgAlCl4", "space_group": "I-4", "property": "orbital make-up of the electronic states", "method": {"name": "r²SCAN+rVV10, with Löwdin's projections of the states", "program": "our DFT code", "known_error": "In our tests on 61 crystals, our DFT code and VASP agreed within 0.05 eV on a centre and 1 point on a share nine times in ten, but another choice of orbitals often changes a share by 10 to 60% of itself, and typically moves a centre by 0.1 eV, or by 0.3 for an early metal's d and 0.7 for a metal's p."}, "notes": ["Our DFT code projects the states on free atoms' orbitals, made orthogonal by Löwdin's method, and our own script averages over energy, so counts and shares are approximate.", "A shell's centre is the mean energy of the middle 80% of its filled states, over all its element's atoms, and its marks are the means around their 10% and 90% points. Its count includes its share of the bonds, so a formally empty shell has one too.", "Energies are from the valence-band top, and states are counted down to −12 eV, or −17 for Al 3p and Cl 3p. A shell may have gaps between its marks, so its centre is a mean and needn't be a level. Weight in a distant band can pull a mark far out, and the centre too.", "The shares of the highest filled and the lowest empty state are means over any states that are degenerate with them. Those within 0.3 eV can differ, since a flatter band nearby can outweigh that state.", "The remaining notes are on the crystal's structure and ground state.", "r²SCAN+rVV10 puts Cu's and Ag's filled d levels too high, so such a compound's gap is typically 1 to 2 eV too narrow, and can close."], "caution": "Some of these results are doubtful; see the notes after them.", "values": {"filled_shells": {"Ag 4d": {"electrons_per_atom": 9.9, "centre_eV": -1.25, "lower_mark_eV": -3.0, "upper_mark_eV": -0.2}, "Al 3p": {"electrons_per_atom": 1.5, "centre_eV": null, "lower_mark_eV": null, "upper_mark_eV": -2.2}, "Cl 3p": {"electrons_per_atom": 5.5, "centre_eV": -2.36, "lower_mark_eV": -4.1, "upper_mark_eV": -0.5}}, "shares_within_0.3_eV_of_the_valence_band_top_percent": {"Ag 4d": 52, "Cl 3p": 46, "Al 3p": 1, "the rest": 1}, "shares_within_0.3_eV_of_the_conduction_band_bottom_percent": {"Cl 3p": 11, "Al 3p": 1, "the rest": 88}, "shares_of_the_highest_filled_state_percent": {"Cl 3p": 51, "Ag 4d": 48, "the rest": 1}, "shares_of_the_lowest_empty_state_percent": {"Cl 3p": 10, "the rest": 90}}, "structure": {"cell": {"a": 5.56, "c": 10.304}, "sites": [["Ag", "2a", 0, 0, 0], ["Al", "2c", 0, 0.5, 0.25], ["Cl", "8g", 0.1994, 0.2487, 0.3664]], "relaxed_in": "r²SCAN+rVV10", "starting_structure": "a calculated one, made by putting other elements into a structure from the Materials Project or the Crystallography Open Database and relaxing it with the learned potential PET-OMat"}, "ground_state": {"method": "r²SCAN+rVV10", "program": "our DFT code", "energy_above_hull_meV_per_atom": 14, "magnetic_order": "none"}, "notes_on_the_results": {"notes": ["Part of Al 3p lies far down, among the s bands, which pull its lower mark down to −14.6 eV, and can pull its centre too, which comes out at −7.94 eV, so neither is given as a value.", "The rest of the states lies in shells that aren't named, such as most elements' outer s, or in no orbital, as between the atoms. At the conduction-band bottom it is so large that the named shells are a poor description. Most metals' empty p shells aren't projected on, so their neighbours' counts and shares take in part of that weight.", "The remaining notes are on the crystal's structure and ground state.", "The crystal lies 14 meV per atom above another structure of this formula, one from our own calculations in space group P2_1/c."]}, "run_times": {"this_property": ["Our DFT code, r²SCAN+rVV10 single point with density of states (6 atoms, 5×5×5 k-mesh, 12×12×12 k-mesh for the density of states): 10 s on 16 vCPUs (AMD EPYC)."]}}